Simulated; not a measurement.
{"formula": "La2Ag6Zn", "space_group": "P-3m1", "property": "electric field gradients and quadrupole couplings", "method": {"name": "r²SCAN", "program": "dft", "known_error": "In our tests on 74 crystals, 83 quadrupole couplings of various elements lay typically 10% from the measured ones, and within 25% four times in five, though small ones can be far off."}, "notes": ["The gradients are for atoms at rest. Vzz is the tensor's principal value of largest size. A coupling is the size of eQVzz/h, for the isotope's tabulated quadrupole moment Q (Stone, IAEA, INDC(NDS)-0833, 2021)."], "caution": "Some of these results are doubtful; see the notes after them.", "structure": {"cell": {"a": 6.088, "c": 6.088}, "sites": [["La", "2d", "1/3", "2/3", 0.154], ["Ag", "6i", 0.1756, 0.8244, 0.6743], ["Zn", "1a", 0, 0, 0]], "relaxed_in": "r²SCAN", "starting_structure": "a calculated one from the Alexandria database"}, "values": {"sites": {"La": {"Vzz_1e21_V_per_m2": -1.21, "asymmetry": 0.0, "Vzz_axis": "along c", "isotope": "139La", "quadrupole_coupling_size_MHz": 6.0, "highest_NQR_line_MHz": 1.29}, "Ag": {"Vzz_1e21_V_per_m2": 5.31, "asymmetry": 0.5}, "Zn": {"Vzz_1e21_V_per_m2": 1.03, "asymmetry": 0.0, "isotope": "67Zn", "quadrupole_coupling_size_MHz": 3.03, "highest_NQR_line_MHz": 0.908}}}, "ground_state": {"method": "r²SCAN", "program": "dft", "energy_above_hull_meV_per_atom": 77, "magnetic_order": "none"}, "notes_on_the_results": {"notes": ["At Ag and Zn, a coarser mesh of k-points may change the gradient by up to a quarter, or by 0.04 × 10²¹ V/m² where it is small."]}, "run_times": {"this_property": ["r²SCAN single point with electric field gradients, 2 runs (9 atoms): 11 s (1,188 k-points) and 31 s (2,250 k-points) on 16 vCPUs."]}}